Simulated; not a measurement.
{"series": "CHC(O)CCHCHC* → CCHCHCCO* + CH*, on the clean faces of conductors", "what_changes": "the face", "about": "These values are gathered from the members' own records, and the series may have further members that aren't given here. A pair of members is compared in the methods that have both. The methods disagree on it if two put it in opposite orders, each by more than any stated margin, and it's otherwise too close to tell if one is within that margin. Signs are counted likewise. A percentage is null where the mean size is within the margin. Agreement between methods doesn't show that they're right.", "quantities": [{"quantity": "the reaction's energy, in eV", "methods_and_checks": ["Plane-wave PAW DFT. rev-vdW-DF2 made the structures and vibrations, from starts that learned potentials proposed, and r²SCAN+rVV10, optB88-vdW and RPBE are single points on those structures. optB88-vdW is close kin to rev-vdW-DF2, so their agreement shows little, and RPBE has no dispersion, so it binds large fragments too weakly. A star marks what is adsorbed. Each fragment is alone in its cell on a clean face, where a film that grows is crowded and rough. Energies are electronic, with no zero-point energy unless they say so. Against 9 binding energies of H, O and small molecules on Ru, Rh and Ir, derived from measurements, the mean absolute error was 0.33 eV (29% of the mean size) in rev-vdW-DF2, 0.49 (43%) in r²SCAN+rVV10, 0.33 (29%) in optB88-vdW and 0.29 (25%) in RPBE. In rev-vdW-DF2, all of them were too strong. RPBE's error is mostly that of NH₃ and two alkanes, which it binds too weakly or not at all. In rev-vdW-DF2, 7 differences between them of over 0.2 eV (0.61 on average) were 25% off, and 100% had the right sign. So rev-vdW-DF2 missed our pass mark (0.2 eV and 25%, with differences under 50% off and 85% right in sign). Trends between faces are barely tested. No measured case had a halogen, a precursor or a large ligand, or was on Mo or a compound."], "members": [{"member": "Pt(111)", "rev-vdW-DF2": -0.73, "r²SCAN+rVV10": -0.84, "optB88-vdW": -0.65, "RPBE": -0.67}, {"member": "Rh(211)", "rev-vdW-DF2": -0.19, "r²SCAN+rVV10": -0.19, "optB88-vdW": -0.14, "RPBE": -0.41}], "agreement": {"margin": 0.05, "all methods but RPBE": {"on_each_member's_sign": {"agree": 2, "disagree": 0}, "on_each_pair's_order": {"agree": 1, "disagree": 0}}, "all methods": {"on_each_member's_sign": {"agree": 2, "disagree": 0}, "on_each_pair's_order": {"agree": 1, "disagree": 0}}, "r²SCAN+rVV10 against rev-vdW-DF2": {"on_each_member's_sign": {"agree": 2, "disagree": 0}, "on_each_pair's_order": {"agree": 1, "disagree": 0}, "mean_difference": -0.055, "mean_absolute_difference_as_percent_of_the_mean_size": 12.0, "mean_absolute_difference_in_changes_between_members_as_percent_of_their_mean_size": 20.4}, "optB88-vdW against rev-vdW-DF2": {"on_each_member's_sign": {"agree": 2, "disagree": 0}, "on_each_pair's_order": {"agree": 1, "disagree": 0}, "mean_difference": 0.065, "mean_absolute_difference_as_percent_of_the_mean_size": 14.1, "mean_absolute_difference_in_changes_between_members_as_percent_of_their_mean_size": 5.6}, "RPBE against rev-vdW-DF2": {"on_each_member's_sign": {"agree": 2, "disagree": 0}, "on_each_pair's_order": {"agree": 1, "disagree": 0}, "mean_difference": -0.08, "mean_absolute_difference_as_percent_of_the_mean_size": 30.4, "mean_absolute_difference_in_changes_between_members_as_percent_of_their_mean_size": 51.9}}}, {"quantity": "the barrier, as the rise from the reactants to the highest of them, the top and the products, in eV", "methods_and_checks": ["Plane-wave PAW DFT. rev-vdW-DF2 made the structures and vibrations, from starts that learned potentials proposed, and r²SCAN+rVV10, optB88-vdW and RPBE are single points on those structures. optB88-vdW is close kin to rev-vdW-DF2, so their agreement shows little, and RPBE has no dispersion, so it binds large fragments too weakly. A star marks what is adsorbed. Each fragment is alone in its cell on a clean face, where a film that grows is crowded and rough. Energies are electronic, with no zero-point energy unless they say so. Against 15 barriers of small molecules on Ru, Rh, Ir and NiAl, derived from measurements (three are those of functionals that match molecular beams, one of them RPBE), the mean absolute error was 0.41 eV (46% of the mean size) in rev-vdW-DF2, 0.50 (55%) in r²SCAN+rVV10, 0.35 (39%) in optB88-vdW and 0.16 (18%) in RPBE. On average rev-vdW-DF2 put the 7 from the gas 0.56 eV (77%) too low, the 5 splittings on the surface 0.29 eV (31%) too low and the 3 recombinations 0.28 eV (22%) too high. In rev-vdW-DF2, 29 differences between them of over 0.2 eV (0.87 on average) were 58% off, and 86% had the right sign. So rev-vdW-DF2 missed our pass mark (0.2 eV and 25%, with differences under 50% off and 85% right in sign). RPBE met it. Trends between faces are barely tested. No measured case had a halogen, a precursor or a large ligand, or was on Mo or a silicide."], "members": [{"member": "Pt(111)", "rev-vdW-DF2": 0.9, "r²SCAN+rVV10": 0.96, "optB88-vdW": 0.98, "RPBE": 0.96}, {"member": "Rh(211)", "rev-vdW-DF2": 0.92, "r²SCAN+rVV10": 1.09, "optB88-vdW": 0.94, "RPBE": 0.73}], "agreement": {"margin": 0.05, "all methods but RPBE": {"on_each_member's_sign": {"agree": 2, "disagree": 0}, "on_each_pair's_order": {"agree": 0, "disagree": 0, "too_close_to_tell": 1}}, "all methods": {"on_each_member's_sign": {"agree": 2, "disagree": 0}, "on_each_pair's_order": {"agree": 0, "disagree": 1}}, "r²SCAN+rVV10 against rev-vdW-DF2": {"on_each_member's_sign": {"agree": 2, "disagree": 0}, "on_each_pair's_order": {"agree": 0, "disagree": 0, "too_close_to_tell": 1}, "mean_difference": 0.115, "mean_absolute_difference_as_percent_of_the_mean_size": 12.6, "mean_absolute_difference_in_changes_between_members_as_percent_of_their_mean_size": null}, "optB88-vdW against rev-vdW-DF2": {"on_each_member's_sign": {"agree": 2, "disagree": 0}, "on_each_pair's_order": {"agree": 0, "disagree": 0, "too_close_to_tell": 1}, "mean_difference": 0.05, "mean_absolute_difference_as_percent_of_the_mean_size": 5.5, "mean_absolute_difference_in_changes_between_members_as_percent_of_their_mean_size": null}, "RPBE against rev-vdW-DF2": {"on_each_member's_sign": {"agree": 2, "disagree": 0}, "on_each_pair's_order": {"agree": 0, "disagree": 0, "too_close_to_tell": 1}, "mean_difference": -0.065, "mean_absolute_difference_as_percent_of_the_mean_size": 13.7, "mean_absolute_difference_in_changes_between_members_as_percent_of_their_mean_size": null}}}]}